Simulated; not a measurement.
{"formula": "La2Mg4FePt", "space_group": "Amm2", "property": "Bader charges", "method": {"name": "r²SCAN, with Bader's analysis of the density", "program": "our DFT code", "known_error": "In our tests on over 100 crystals, our DFT code's and VASP's mean charges of an element differed by 0.01 e in the median, and by about 0.3 e at most, in perchlorates, where our DFT code's match a calculation with all the electrons."}, "notes": ["Sites are numbered by element in the order of the structure's list, and are given only where an element's atoms differ by 0.05 e or more.", "A Bader charge is not an oxidation state: in a salt it's usually smaller, and in an alloy it also counts how the atoms share the space.", "Our own script averages the atoms' charges, and gives any maximum of the density on a bond between two like atoms of a non-metal or metalloid to those atoms.", "Electrons between the atoms, as in an electride, count as an atom's unless the density has a maximum there.", "The values leave out spin–orbit coupling.", "The remaining notes are on the crystal's structure and ground state.", "r²SCAN puts the magnetic metals Cr, Fe and Co too low in energy beside many of their compounds, so one that has been made can seem unstable, most of all where that element is among its competing phases.", "r²SCAN can give a metal moments that are too large, or that the real one lacks, and can choose the wrong order."], "values": {"mean_charges_e": {"La": 1.09, "Mg": 1.0, "Fe": -2.92, "Pt": -3.24}, "charges_of_unlike_sites_e": {"La1": 0.94, "La2": 1.23, "Mg1": 1.06, "Mg2": 0.94}, "mean_basin_volumes_Å3": {"La": 27.1, "Mg": 12.5, "Fe": 41.6, "Pt": 43.2}}, "structure": {"cell": {"a": 8.415, "b": 4.346, "c": 10.342}, "sites": [["La", "2a", 0, 0, 0], ["La", "2b", 0.5, 0, 0.1139], ["Mg", "4c", 0.1963, 0, 0.7116], ["Mg", "4c", 0.3068, 0, 0.3982], ["Fe", "2a", 0, 0, 0.2765], ["Pt", "2b", 0.5, 0, 0.8281]], "relaxed_in": "r²SCAN", "starting_structure": "a calculated one from the Open Quantum Materials Database"}, "ground_state": {"method": "r²SCAN", "program": "our DFT code", "energy_above_hull_meV_per_atom": 115, "magnetic_order": "ferromagnetic"}, "run_times": {"this_property": ["Our DFT code, r²SCAN single point with Bader charges (8 atoms, 600 k-points, spin-polarised): 2.1 min on 16 vCPUs (Intel Xeon)."]}}